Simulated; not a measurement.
{"formula": "CuH", "space_group": "P6_3mc", "property": "relaxed structure and ground state", "method": {"name": "rev-vdW-DF2", "program": "VASP 6.6.1", "in_general": "The crystal is relaxed with density functional theory in VASP, a plane-wave PAW code, using rev-vdW-DF2, a nonlocal van der Waals functional, with spin. DFT starts from a learned potential's guess (PET-MAD or PET-OMat) where that lies near the starting structure, and from the starting structure too where the guess goes far. A few collinear magnetic orders are tried wherever a moment survives, and the relaxation keeps the starting symmetry unless such an order lowers it. All this is at 0 K, for perfectly ordered crystals, without zero-point energy, spin–orbit coupling or a Hubbard U. VASP gives the energies, forces and stresses, and our own optimiser moves the atoms and the cell, with the stress corrected for the finite cutoff."}, "structure": {"cell": {"a": 2.848, "c": 4.574}, "sites": [["Cu", "2b", "1/3", "2/3", 0], ["H", "2b", "1/3", "2/3", 0.3797]], "relaxed_in": "rev-vdW-DF2", "starting_structure": "a measured one from the Crystallography Open Database", "before_relaxation": {"space_group": "P6_3mc", "cell": {"a": 2.893, "c": 4.614}, "sites": [["Cu", "2b", "1/3", "2/3", 0], ["H", "2b", "1/3", "2/3", 0.385]]}}, "values": {"volume_Å3_per_atom": 8.03, "density_g_per_cm3": 6.67, "formation_energy_eV_per_atom": 0.14, "band_gap_eV": 0.56, "least_direct_gap_eV": 1.59, "magnetic_order": "none"}, "measured": ["Measured at an unlisted temperature: a = 2.893 Å and c = 4.614 Å (Wyckoff, Crystal Structures, volume 1, 1963; COD 9008866). The relaxed volume is 3.9% smaller. In the measured cell, the relaxed fractional coordinates put every atom within 0.02 Å of its measured place."], "notes_on_the_results": {"notes": ["Relaxed CuH: space group P6_3mc, 4 atoms in the primitive cell, 8.03 Å³ per atom, 6.67 g/cm³", "Neighbours: Cu has 4 H (3 at 1.73 and 1 at 1.74 Å) and 12 Cu (6 at 2.82 and 6 at 2.85 Å) [CuH₄ tetrahedron]. H has 4 Cu (3 at 1.73 and 1 at 1.74 Å).", "Formation energy: 0.140 eV per atom, from fcc Cu (space group Fm-3m) and H₂ molecules.", "Magnetism: no moments survive from a start with parallel spins.", "Band gap (rev-vdW-DF2): 0.56 eV, indirect, from a point near k = (0.24, 0.24, 0) to Γ. The least direct gap is 1.59 eV, at a point near k = (0.33, 0.32, 0). Here k is in the reciprocal axes of the conventional cell."]}, "run_times": {"this_calculation": ["VASP, rev-vdW-DF2 single point, 3 runs (4 atoms): from 13 s (196 k-points, spin-polarised, light settings) to 21 s (864 k-points) on 16 vCPUs, summing to 51 s.", "The learned potential PET-OMat, finite-difference Hessian to precondition DFT's relaxation (4 atoms): 9 s on 4 vCPUs (AMD EPYC).", "VASP, rev-vdW-DF2 relaxation (4 atoms, 405 k-points, 4 steps): 40 s on 16 vCPUs (Intel Xeon).", "VASP, rev-vdW-DF2 single point with band energies (4 atoms, 847 k-points, bands at 383 k-points): 39 s on 16 vCPUs (AMD EPYC).", "Together these used 35 vCPU-minutes."]}}